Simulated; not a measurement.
{"formula": "DyNiAl", "space_group": "P-62m", "property": "optical response and colour of a metal", "method": {"name": "r²SCAN", "program": "our DFT code", "known_error": "In our tests on 21 metals, its reflectance near 633 nm missed the measured one by 4 percentage points in the median, but by 19 to 28 in copper, TiN and AuAl₂, and in an earlier test by 38 in VN."}, "notes": ["The spectrum is that of independent particles, without local fields or spin–orbit coupling. The free electrons' damping isn't calculated, but taken as 0.1 eV. The transitions between bands are smeared by 0.1 eV, and their lifetimes, which would smooth peaks and dips, are left out.", "A reflectance is a flat surface's at normal incidence, and the colour is that of its mirror reflection in daylight. They and ε are means over polarisations. The film is free-standing and has that mean ε, and the sunlight is AM1.5G. The sphere is far smaller than the wavelength, and a value for a range is a mean over photon energy. The dip is the lowest clear local minimum from 390 to 750 nm, and its place is only rough.", "The 4f electrons of Dy are held in the core, so every transition from or to them is missing.", "The lowest plasmon is taken as the first energy at which ε₁ rises through zero with an ε₂ under 2, or under 5 if that zero is sharp. The strongest peak of energy loss can lie far higher. Over 8 eV ε₁ often grazes zero, so the plasmon can be many eV wide, and another zero could have counted. Its energy hasn't been tested against measurement.", "The remaining notes are on the crystal's structure and ground state.", "A real form can lie above another if it is made at high pressure or temperature. DFT can also misrank two forms, as r²SCAN puts rutile above anatase, and hcp Co above bcc.", "Dy is calculated as trivalent, with its 4f electrons held in the core, so their moment and levels are left out. Its PAW file is pslibrary's, regenerated with an added f projector that was set by agreement with VASP."], "caution": "The crystal's structure or ground state is in some doubt; see the notes after the results.", "structure": {"cell": {"a": 6.895, "c": 3.891}, "sites": [["Dy", "3f", 0.4178, 0, 0], ["Ni", "1a", 0, 0, 0], ["Ni", "2d", "1/3", "2/3", 0.5], ["Al", "3g", 0.7668, 0, 0.5]], "relaxed_in": "r²SCAN", "starting_structure": "a calculated one from the Materials Project"}, "values": {"unscreened_plasma_energy_of_free_electrons_eV": 3.83, "least_unscreened_plasma_energy_over_polarisations_eV": 2.91, "polarisation_of_plasmon_and_onset": "along c", "lowest_plasmon_eV": 15.01, "interband_onset_eV": null, "reflectance_percent": {"450 nm": 55, "550 nm": 54, "633 nm": 52, "650 nm": 51}, "permittivity_at_633_nm": {"ε1": 2.8, "ε2": 21}, "dip_in_reflectance": {"wavelength_nm": 720, "reflectance_percent": 49}, "interband_ε2": {"0.5 eV": 54, "0.75 eV": 45, "1 eV": 37, "1.25 eV": 24, "1.5 eV": 15, "2 eV": 21, "3 eV": 13, "5 eV": 6.9}, "colour_CIELAB": {"L*": 79, "a*": -2, "b*": -1, "C*": 2}, "sunlight_absorbed_by_an_opaque_piece_percent": 40, "daylight_through_a_10_nm_film_percent": 22, "width_of_hyperbolic_range_eV": 0.0, "absorption_of_a_small_sphere_in_water_um2_per_um3": {"400 to 700 nm": 15, "700 to 1350 nm": 6.7}, "mean_interband_ε2_from_800_to_2500_nm": 35}, "ground_state": {"method": "r²SCAN", "program": "our DFT code", "energy_above_hull_meV_per_atom": 7, "magnetic_order_without_4f_moments": "none"}, "notes_on_the_results": {"notes": ["The free electrons' plasma energy is 3.83 eV (2.9 across c and 5.2 along c). The plasmon is given for light polarised along c, where the crystal conducts best. That polarisation's ε₁ first rises through zero at 1.42 eV, but with an ε₂ of 12 that is too damped to count as a plasmon. The lowest zero that is sharp, or has little loss, is the plasmon at 15.01 eV.", "Up to 8 eV, the mean ε₂ of the transitions between bands has a local peak of 21 at 2.1 eV. For light polarised along c, the ε₂ of the transitions between bands is already over 1 at 0.3 eV, the lowest energy that is looked at, so no onset is given. A clear window, in which it stays under 1 just above the plasmon, is looked for only where the plasmon lies under 5 eV.", "At 633 nm, depending on the polarisation, it reflects 51% across c and 55% along c, a contrast of 4 points.", "The absorption of a small sphere of it in water has no strong, clear peak between 0.5 and 5 eV, but rises to 76 μm² per μm³ by 5 eV. The sphere's plasmon needs ε₁ near −3.5 and a small ε₂.", "From 2.10 eV to 2.39 eV, ε₁ is negative for one polarisation and positive for another, and that is the widest of several such stretches. But to count as hyperbolic it has to be larger in size than ε₂ in both, and no such range is 0.05 eV wide. Within that stretch it comes nearest at 2.18 eV, where ε is 2.1 + 19i across c and −2.7 + 25i along c.", "The remaining notes are on the crystal's structure and ground state.", "The crystal lies 7 meV per atom above another structure of this formula, one built by analogy with a form of DyNiGa, in space group Pnma."]}, "run_times": {"this_property": ["Our DFT code, r²SCAN single point with independent-particle optics (9 atoms, 539 k-points, 78 empty bands): 17 min on 4 vCPUs (AMD EPYC)."]}}